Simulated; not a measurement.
{"material": "amorphous SiO₂/largely crystalline HfO₂ with an oxide layer of Th, at 3.6×10¹⁴ cations/cm²", "family": "thinner and thicker dipole layers between amorphous silica and largely crystalline hafnia", "design": {"dopant": "Th", "codopant": null, "share": 50, "cations": 4}, "added_cations_1e14_per_cm2": {"Th": 3.63}, "method": "Learned potentials made this structure. NEP89 quenched the two films, and PET-MAD relaxed them, and then, with every mass set to 25 u, melted the middle of the stack at 5000 K, held it at 3200 K for 4.5 ps, cooled it to 1400 K in 9 ps and then to 100 K, and relaxed it. r²SCAN at 500 eV (PAW, Γ point, dipole correction) then relaxed it for up to 12 steps, towards 0.12 eV/Å. Atoms tagged 0 stayed where the potentials put them, and those tagged 2 moved as one body. The undoped stacks' and crystalline oxides' values were calculated beforehand in the DFT code, with the same PAW files. A threshold shift is the vacuum step of a blank, which is the same stack with a layer of HfO₂, less this stack's. The blank's layer has as many cations as this one. What HSE06 adds to the blank is taken from a blank with eight. No cell was tested for whether bonds still join the silica to the hafnia.", "check_against_measurements": "At this dose the method failed its check. With La, Al and Y, mean shifts from the blank were 0.165 V off, where predicting no shift gives 0.166, though the three came out in the measured order. From the stack with no layer, which wasn't the check's zero, they were 0.05 V off. The measured values were interpolated or scaled from other doses, and the other elements and quantities are unchecked at this one. No measured shift was compared for Th.", "limits": "There is no silicon channel, gate metal or fixed charge, and the layer was put at the interface by hand. The potentials have no explicit long-range electrostatics. PET-MAD's energies favour large dipoles more than r²SCAN's do, so it probably exaggerates differences between layers. The slab's free faces can set its gap. The melt's height is fixed by an assumed volume for each oxide, which the added thickness mostly repeats.", "note": "This is one small glass. Its step scatters from glass to glass by 0.6 to 1.2 V, depending on the layer, so only the mean of many is a prediction. A state's shares are as the DFT code divides it among the atoms, and another division would give other shares.", "zero_of_the_shifts": "The blank only adds HfO₂ to HfO₂, which should shift nothing, yet its vacuum step lies 0.21 ± 0.05 V from that of the stack with no layer, for an unknown cause. So the zero of these shifts is unsure by about that much, and those from the blank were mostly more negative than the measured ones.", "threshold_shift_of_all_cells_V": {"mean": -0.391, "standard_error": 0.071, "cells": 128, "mean_from_the_stack_with_no_layer": -0.178}, "r2SCAN": {"vacuum_step_hafnia_less_silica_eV": -0.829, "slab_gap_eV": 4.075, "highest_filled_state_shares": {"O": 0.92, "Si": 0.0, "Hf": 0.03, "Th": 0.05}, "lowest_empty_state_shares": {"O": 0.39, "Si": 0.01, "Hf": 0.61, "Th": 0.0}, "threshold_shift_V": -0.158, "largest_force_left_eV_per_angstrom": 0.104, "dopants": {"Th": {"effective_coordination_number": 6.23, "oxygen_bond_angstrom": 2.371, "share_of_its_oxygens_on_Si": 0.35, "share_of_its_oxygens_on_Hf": 0.75}}, "Si_O_Si_bridges": 41, "oxygens_on_one_Si": 14, "O_O_bonds": 0}, "structure_from_the_learned_potentials": {"cell_angstrom": [10.5, 10.5, 28.0], "elements": "O O Si O O O O O O Si Si O Si Si Si O O O Si O O O Si O O O Si Si O O Si O O O Si O Si O O Si O O O O O Si O Si O Si Si O O Si Si Si O O O O O Si O O O O Si Si O O O O Hf Hf O Hf O O Hf O Hf O O Hf Hf O Hf O Hf O O O O O O Hf O O O O O Hf O Hf O O Hf Hf O O Hf O O O O O O O O O Hf O O O O Hf O O Hf Hf Hf O O Hf O Hf Hf O O O O O Hf O O O O Th Th O Th Th O O O O", "tags": "100001000111110101000100000111101001000111011101100111001001000100101010111212121111222121222211111122111121212122212122121122121111222222221122111111111111", "positions_angstrom": [[5.154, 4.193, 10.106], [2.27, 1.735, 8.381], [4.449, 5.534, 6.183], [8.019, 7.15, 5.191], [8.524, 3.012, 6.415], [10.103, 5.264, 10.576], [5.318, 6.712, 5.442], [0.569, 9.319, 8.631], [6.514, 10.289, 7.681], [2.99, 0.814, 9.554], [0.812, 8.059, 13.298], [5.91, 8.868, 9.844], [1.795, 2.97, 11.1], [2.292, 10.039, 15.001], [6.81, 8.898, 8.498], [10.183, 5.232, 13.394], [5.598, 1.404, 5.818], [8.344, 9.009, 9.149], [6.651, 0.181, 6.083], [6.735, 7.722, 7.388], [9.37, 0.597, 7.834], [3.682, 8.708, 11.226], [8.494, 4.187, 7.528], [1.124, 5.967, 8.306], [9.398, 8.479, 6.882], [2.342, 7.92, 7.16], [1.857, 1.486, 6.793], [9.876, 4.472, 12.015], [4.449, 0.654, 10.3], [9.717, 8.273, 13.282], [7.131, 5.125, 12.733], [7.057, 4.287, 8.228], [5.553, 4.648, 12.526], [2.818, 5.676, 6.089], [5.484, 4.293, 8.573], [1.41, 6.381, 16.935], [4.62, 2.615, 6.316], [8.17, 0.663, 5.646], [8.886, 5.684, 7.112], [3.174, 7.342, 11.916], [1.342, 9.538, 13.772], [3.655, 6.052, 11.064], [1.88, 10.378, 6.561], [1.533, 7.506, 11.974], [0.412, 3.165, 11.969], [0.313, 4.702, 9.194], [4.791, 5.529, 7.778], [5.158, 4.9, 19.124], [3.661, 7.064, 13.415], [1.972, 9.331, 7.794], [1.638, 6.504, 6.84], [8.293, 3.979, 12.177], [2.618, 1.062, 14.628], [4.358, 4.634, 11.433], [9.27, 1.555, 6.511], [6.573, 7.714, 5.769], [1.553, 3.812, 9.722], [0.367, 1.914, 6.234], [4.869, 4.063, 5.583], [5.758, 9.882, 12.262], [4.868, 2.918, 7.917], [9.285, 6.987, 6.229], [3.149, 9.836, 8.786], [7.42, 6.543, 12.034], [9.59, 3.572, 8.556], [6.321, 9.27, 5.296], [4.92, 9.701, 10.906], [9.541, 9.507, 8.137], [2.072, 1.394, 10.796], [3.066, 2.214, 5.996], [3.142, 3.594, 11.805], [0.346, 6.641, 5.838], [5.237, 1.424, 18.358], [0.068, 5.453, 15.355], [10.393, 0.712, 19.095], [3.284, 0.81, 21.272], [6.619, 7.965, 14.397], [8.534, 9.902, 20.793], [6.935, 6.556, 15.805], [6.782, 7.497, 22.807], [8.592, 4.723, 18.442], [8.581, 0.404, 12.084], [10.193, 8.662, 18.2], [4.883, 8.252, 18.699], [10.283, 6.058, 21.283], [3.28, 4.684, 22.757], [8.537, 3.393, 22.38], [3.971, 6.024, 18.974], [5.035, 8.645, 22.378], [6.763, 8.412, 19.201], [1.535, 7.174, 20.991], [5.032, 1.928, 20.987], [5.034, 7.176, 20.989], [3.282, 9.934, 22.74], [6.885, 0.703, 19.19], [8.231, 9.653, 18.692], [3.291, 0.94, 19.113], [7.965, 10.247, 14.482], [6.198, 1.546, 16.627], [1.369, 9.894, 16.386], [10.282, 7.496, 22.806], [3.284, 6.057, 21.284], [1.399, 1.899, 17.284], [9.843, 2.044, 17.205], [3.621, 9.144, 15.218], [8.877, 0.275, 17.06], [6.783, 6.06, 21.28], [1.648, 0.011, 18.437], [10.288, 2.243, 22.8], [5.125, 5.335, 15.525], [8.534, 8.648, 22.378], [8.62, 2.844, 18.547], [8.539, 4.652, 20.8], [1.538, 1.928, 20.981], [1.529, 9.899, 20.793], [7.59, 8.682, 16.79], [6.786, 9.94, 22.75], [6.645, 5.592, 19.18], [5.039, 9.9, 20.794], [10.288, 4.686, 22.758], [1.048, 7.284, 18.566], [3.284, 2.24, 22.807], [9.052, 6.751, 15.904], [10.153, 5.958, 19.174], [5.029, 4.65, 20.801], [5.033, 3.393, 22.382], [4.138, 2.926, 16.087], [6.784, 4.686, 22.752], [6.068, 3.476, 15.697], [2.324, 2.688, 15.681], [8.456, 1.556, 13.665], [5.141, 3.485, 18.429], [8.532, 7.177, 20.989], [10.286, 0.808, 21.274], [6.784, 2.246, 22.803], [1.534, 8.643, 22.378], [6.784, 0.811, 21.275], [3.286, 7.494, 22.809], [10.283, 9.938, 22.748], [8.535, 1.928, 20.987], [6.755, 2.37, 14.182], [7.279, 4.704, 16.873], [1.536, 3.392, 22.379], [1.534, 4.648, 20.798], [9.817, 1.937, 15.112], [9.981, 4.185, 16.844], [2.661, 8.577, 18.654], [9.579, 9.028, 15.714], [7.741, 8.832, 12.304], [4.93, 9.994, 17.677], [3.357, 6.612, 15.505], [5.895, 9.829, 15.574], [1.08, 7.21, 14.661], [5.245, 7.517, 16.864], [1.914, 4.535, 15.083], [7.327, 5.113, 14.346]]}, "structure_after_r2SCAN": {"cell_angstrom": [10.5, 10.5, 28.0], "elements": "O O Si O O O O O O Si Si O Si Si Si O O O Si O O O Si O O O Si Si O O Si O O O Si O Si O O Si O O O O O Si O Si O Si Si O O Si Si Si O O O O O Si O O O O Si Si O O O O Hf Hf O Hf O O Hf O Hf O O Hf Hf O Hf O Hf O O O O O O Hf O O O O O Hf O Hf O O Hf Hf O O Hf O O O O O O O O O Hf O O O O Hf O O Hf Hf Hf O O Hf O Hf Hf O O O O O Hf O O O O Th Th O Th Th O O O O", "tags": "100001000111110101000100000111101001000111011101100111001001000100101010111212121111222121222211111122111121212122212122121122121111222222221122111111111111", "positions_angstrom": [[5.161, 4.161, 10.098], [2.27, 1.735, 8.381], [4.449, 5.534, 6.183], [8.019, 7.15, 5.191], [8.524, 3.012, 6.415], [10.155, 5.34, 10.501], [5.318, 6.712, 5.442], [0.569, 9.319, 8.631], [6.514, 10.289, 7.681], [3.01, 0.829, 9.545], [0.936, 8.224, 13.084], [5.956, 8.918, 9.865], [1.84, 3.024, 11.086], [2.461, 10.266, 14.689], [6.81, 8.898, 8.498], [10.295, 5.411, 13.267], [5.598, 1.404, 5.818], [8.351, 8.999, 9.142], [6.651, 0.181, 6.083], [6.735, 7.722, 7.388], [9.37, 0.597, 7.834], [3.76, 8.823, 11.206], [8.494, 4.187, 7.528], [1.124, 5.967, 8.306], [9.398, 8.479, 6.882], [2.342, 7.92, 7.16], [1.857, 1.486, 6.793], [9.946, 4.59, 11.95], [4.502, 0.722, 10.218], [9.845, 8.43, 13.049], [7.206, 5.276, 12.579], [7.057, 4.287, 8.228], [5.622, 4.766, 12.458], [2.818, 5.676, 6.089], [5.484, 4.293, 8.573], [1.591, 6.631, 16.752], [4.62, 2.615, 6.316], [8.17, 0.663, 5.646], [8.886, 5.684, 7.112], [3.273, 7.408, 11.797], [1.49, 9.713, 13.488], [3.752, 6.129, 10.926], [1.88, 10.378, 6.561], [1.636, 7.562, 11.799], [0.443, 3.244, 11.934], [0.334, 4.698, 9.162], [4.791, 5.529, 7.778], [5.343, 5.153, 18.858], [3.784, 7.117, 13.275], [1.972, 9.331, 7.794], [1.638, 6.504, 6.84], [8.373, 4.093, 12.09], [2.721, 1.295, 14.285], [4.4, 4.712, 11.397], [9.27, 1.555, 6.511], [6.573, 7.714, 5.769], [1.582, 3.82, 9.685], [0.367, 1.914, 6.234], [4.869, 4.063, 5.583], [5.851, 10.051, 12.228], [4.868, 2.918, 7.917], [9.285, 6.987, 6.229], [3.149, 9.836, 8.786], [7.49, 6.647, 11.801], [9.59, 3.572, 8.556], [6.321, 9.27, 5.296], [4.988, 9.817, 10.904], [9.541, 9.507, 8.137], [2.135, 1.445, 10.802], [3.066, 2.214, 5.996], [3.16, 3.705, 11.798], [0.346, 6.641, 5.838], [5.429, 1.671, 18.136], [0.258, 5.69, 15.208], [10.626, 0.998, 18.835], [3.49, 1.062, 21.013], [6.848, 8.174, 14.203], [8.74, 10.153, 20.534], [7.1, 6.798, 15.65], [6.989, 7.748, 22.548], [8.8, 4.938, 18.203], [8.68, 0.556, 11.824], [10.427, 8.947, 17.986], [5.083, 8.539, 18.477], [10.49, 6.309, 21.024], [3.486, 4.935, 22.498], [8.743, 3.645, 22.121], [4.151, 6.275, 18.727], [5.241, 8.896, 22.118], [6.958, 8.666, 18.989], [1.741, 7.425, 20.732], [5.239, 2.18, 20.728], [5.24, 7.428, 20.73], [3.488, 10.186, 22.481], [7.089, 0.95, 18.945], [8.414, 9.905, 18.446], [3.482, 1.183, 18.867], [8.177, 10.456, 14.247], [6.392, 1.809, 16.417], [1.569, 10.116, 16.092], [10.488, 7.748, 22.547], [3.49, 6.308, 21.024], [1.631, 2.112, 16.983], [10.054, 2.278, 16.967], [3.817, 9.411, 14.904], [9.096, 0.509, 16.821], [6.989, 6.312, 21.021], [1.851, 0.257, 18.154], [10.494, 2.495, 22.541], [5.3, 5.58, 15.447], [8.74, 8.899, 22.119], [8.815, 3.065, 18.307], [8.745, 4.904, 20.541], [1.744, 2.179, 20.722], [1.736, 10.151, 20.534], [7.779, 8.948, 16.578], [6.992, 10.191, 22.49], [6.829, 5.843, 18.914], [5.246, 10.152, 20.535], [10.495, 4.937, 22.499], [1.248, 7.55, 18.379], [3.49, 2.492, 22.548], [9.23, 6.976, 15.757], [10.347, 6.226, 18.935], [5.236, 4.901, 20.542], [5.24, 3.644, 22.123], [4.32, 3.108, 15.727], [6.991, 4.938, 22.492], [6.258, 3.708, 15.452], [2.5, 2.923, 15.368], [8.627, 1.764, 13.386], [5.284, 3.741, 18.155], [8.739, 7.428, 20.73], [10.492, 1.06, 21.014], [6.99, 2.498, 22.544], [1.74, 8.895, 22.119], [6.99, 1.062, 21.016], [3.493, 7.745, 22.55], [10.49, 10.189, 22.489], [8.742, 2.179, 20.728], [6.93, 2.526, 13.964], [7.5, 4.899, 16.644], [1.743, 3.644, 22.12], [1.74, 4.9, 20.539], [9.968, 2.177, 14.866], [10.222, 4.408, 16.672], [2.878, 8.832, 18.383], [9.771, 9.257, 15.5], [7.862, 8.978, 12.111], [5.129, 10.264, 17.419], [3.534, 6.872, 15.408], [6.092, 10.116, 15.308], [1.214, 7.453, 14.488], [5.432, 7.801, 16.642], [2.112, 4.813, 14.898], [7.432, 5.318, 14.178]]}, "run_times": ["melt and quench of 2 cells with the learned potential PET-MAD, 64 runs (156 atoms): 2,173 to 4,870 s each on 4 vCPUs (AMD EPYC, Intel Xeon).", "r²SCAN relaxation, 128 runs (156 atoms): 116 to 802 s each on 16 vCPUs (AMD EPYC, Intel Xeon).", "HSE06 single point, 4 runs (156 atoms): 356 to 681 s each on 16 vCPUs (AMD EPYC, Intel Xeon)."]}